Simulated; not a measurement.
{"formula": "Rb2CuAuBr6", "space_group": "I4/mmm", "property": "spin–orbit splittings at the band edges", "method": {"name": "r²SCAN with spin–orbit coupling", "program": "dft", "known_error": "In our tests on 11 semiconductors with no atom heavier than tellurium, r²SCAN's split-off energies were typically 5% under the measured ones (in Carrier and Wei, arXiv:cond-mat/0403409), while its gaps are usually too narrow, and its spin splittings have had only one test against measurement (Sakano et al., arXiv:1205.3005)."}, "notes": ["The bands, and so the gap, were made self-consistent with spin–orbit coupling, with no atom moved.", "The crystal has an inversion, which with time reversal keeps every level twofold, so no band's spins are split.", "Coordinates of k are in the reciprocal axes of the conventional cell.", "The remaining notes are on the crystal's structure and ground state.", "r²SCAN+rVV10 puts Cu's and Ag's filled d levels too high, so such a compound's gap is typically 1 to 2 eV too narrow, and can close."], "values": {"r²SCAN_gap_without_the_coupling_eV": 0.29, "r²SCAN_gap_with_the_coupling_eV": 0.31, "valence_top_at": "near k = (0.35, 0, 0.02)", "conduction_bottom_at": "near k = (0.49, 0, 0.12)", "valence_spin_splitting_meV": 0, "valence_spin_splitting_coefficient_α_eV_Å": 0, "conduction_spin_splitting_meV": 0, "conduction_spin_splitting_coefficient_α_eV_Å": 0}, "structure": {"cell": {"a": 7.419, "c": 10.958}, "sites": [["Rb", "4d", 0, 0.5, 0.25], ["Cu", "2a", 0, 0, 0], ["Au", "2b", 0, 0, 0.5], ["Br", "4e", 0, 0, 0.2115], ["Br", "8h", 0.2619, 0.2619, 0]], "relaxed_in": "r²SCAN+rVV10", "starting_structure": "a calculated one from the Open Quantum Materials Database"}, "ground_state": {"method": "r²SCAN+rVV10", "program": "dft", "energy_above_hull_meV_per_atom": 0, "magnetic_order": "none"}, "notes_on_the_results": {"notes": ["Without the coupling, neither edge is a threefold level that lies clear of the other bands, so no split-off energy is given."]}, "run_times": {"this_property": ["r²SCAN single point, 2 runs (10 atoms): 8 s (3×3×3 k-mesh) and 13 s (5×5×5 k-mesh) on 4 vCPUs (AMD EPYC).", "r²SCAN single point with band energies, 3 runs (10 atoms, 75 k-points): from 12 s (bands at 18 k-points) to 23 s (bands at 63 k-points) on 4 vCPUs (AMD EPYC), summing to 51 s.", "r²SCAN+SOC single point with band energies (10 atoms, 75 k-points, with a search for the band edges over many further k-points): 11 s on 16 vCPUs (AMD EPYC).", "Together these used 7.7 vCPU-minutes."]}}